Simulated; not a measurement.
{"formula": "Cd2Ge2As3P", "space_group": "C2", "property": "large polarons", "method": {"name": "r²SCAN+rVV10, by Fröhlich's model and Feynman's solution of it, from the band masses, the Born charges and the vibrations at Γ, with the response to a field in r²SCAN", "program": "dft", "known_error": "In our tests on six simple semiconductors and halides, the electrons' coupling lay within 20% of the value that follows from measurements in five (listed by Devreese, arXiv:cond-mat/0004497) and was half of it in CuCl (whose measured phonon we took from memory), and holes, edges of d or f bands and compounds of Pb, Bi or Po weren't tested."}, "notes": ["Spin–orbit coupling is left out. Where an edge is made of the levels of As, other than s levels, it can change that carrier's mass severalfold, and the other values change with the mass.", "Masses are in electron masses, at the polar phonons' energy from each band edge, and α is the Fröhlich coupling. The model leaves out short-range forces, which can trap a carrier whatever its α."], "caution": "Some of these results are doubtful; see the notes after them.", "values": {"electron_frohlich_coupling": 0.052, "electron_polaron_binding_meV": 1.5, "electron_polaron_mass_m_e": 0.044, "hole_frohlich_coupling": 0.102, "hole_polaron_binding_meV": 2.9, "hole_polaron_mass_m_e": 0.14, "mean_longitudinal_polar_phonon_meV": 29}, "structure": {"cell": {"a": 12.538, "b": 5.921, "c": 5.879, "beta": 117.47}, "sites": [["Cd", "4c", 0.1205, 0, 0.8608], ["Ge", "4c", 0.1236, 0.5125, 0.3781], ["As", "2a", 0, 0.2878, 0], ["As", "4c", 0.2505, 0.2608, 0.7244], ["P", "2b", 0, 0.7225, 0.5]], "relaxed_in": "r²SCAN+rVV10", "starting_structure": "a calculated one from the Open Quantum Materials Database"}, "ground_state": {"method": "r²SCAN+rVV10", "program": "dft", "energy_above_hull_meV_per_atom": 2, "magnetic_order": "none"}, "notes_on_the_results": {"notes": ["ε∞ is 13.23 and ε₀ is 15.6, and 1/ε∞ − 1/ε₀, as a mean over directions, is 0.0113. The longitudinal polar modes that screen most lie between 20 and 45 meV.", "Electrons, at Γ: the conductivity mass is 0.044, and α uses ⟨√m⟩² = 0.042. Summed over the polar modes, α is 0.05, and with a mean phonon of 29 meV the length √(ħ/2mω) is 55.9 Å. The polaron is bound by 1.5 meV, and its mass is 0.044.", "Holes, at Γ: the conductivity mass is 0.14, and α uses ⟨√m⟩² = 0.16. Summed over the polar modes, α is 0.10, and with a mean phonon of 29 meV the length √(ħ/2mω) is 29.0 Å. The polaron is bound by 2.9 meV, and its mass is 0.14. With the band's anisotropy, the coupling adds to the polaron's mass, to first order, as α = 0.15 would in a round band. By direction and band, the masses run from about 0.033 to 0.39 or more, so one mass stands for them only roughly.", "Each band within 0.12 eV of an edge is calculated out to 0.4 Å⁻¹ from it, and interpolated smoothly between the calculated directions. The conductivity mass is from the carriers' mean squared speed in those bands, by Boltzmann's weights. Their kT is set to two fifths of the phonons' energy, so that a parabolic band's current would be carried at that energy.", "For the coupling and the range of masses, a band is taken as a parabola in each direction, which understates α and the polaron's mass where it flattens further out. Where it doesn't reach the phonons' energy, the parabola is fitted where it comes nearest to that, and is rough. In the coupling, a split-off band counts by its Boltzmann factor at 300 K, or is left out if it's over 0.04 eV away and flat in some direction. A polaron's mass is the conductivity mass times the factor that Feynman's whole solution gives for the ellipsoid that best fits its band.", "With so narrow a calculated gap, ε∞ and a light band's mass can be far off, and the polarons' values with them.", "The remaining notes are on the crystal's structure and ground state.", "In r²SCAN+rVV10, a gap as narrow as this crystal's is often half the real one, or less."]}, "run_times": {"this_property": ["r²SCAN+rVV10 finite-difference Γ-point phonons with their ground state (8 atoms, 200 k-points): 9 s on one H100 GPU.", "r²SCAN DFPT permittivity and Born charges with their ground state (8 atoms, 200 k-points, further k-points of its own for the field's response): 14 min on 4 vCPUs (Intel Xeon 6975P-C).", "r²SCAN+rVV10 single point with band energies (8 atoms, 135 k-points, bands at 105 k-points): 13 s on 16 vCPUs (AMD EPYC).", "Together these used 60 vCPU-minutes and 9 s of an H100."]}}